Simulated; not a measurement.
{"formula": "MnBPO", "space_group": "Pmc2_1", "property": "magnetic ground state among collinear orders", "method": {"name": "r²SCAN", "program": "dft", "known_error": "On metals of V to Ni other than oxides and halides in our tests, it told rightly whether a magnet has a net moment or is an antiferromagnet in 82 of 96, made strong magnets' net moments 14% too large on average, and gave moments to 13 of 22 that have no magnetic order. Its competing phases and elements may have used one too. Put on one zero, their energies agreed within 0.13 meV per atom in nine of ten, but about one magnetic run in fifty ended in another state."}, "notes": ["The moments are spins alone, and a site's is that within a sphere whose radius is about 0.4 of its atom's shortest bond.", "r²SCAN can give a metal moments that are too large, or that the real one lacks, and can choose the wrong order."], "caution": "Some of these results are doubtful; see the notes after them.", "structure": {"cell": {"a": 3.309, "b": 6.489, "c": 4.649}, "sites": [["Mn", "2a", 0, 0.1471, 0], ["B", "2b", 0.5, 0.3999, 0.4023], ["P", "2a", 0, 0.2335, 0.5047], ["O", "2b", 0.5, 0.4098, 0.0722]], "relaxed_in": "r²SCAN", "starting_structure": "a calculated one from the Open Quantum Materials Database"}, "values": {"magnetic_order": "antiferromagnetic", "kind_of_order_is_decided_in_this_method": true, "net_moment_μB_per_formula_unit": 0.0, "site_moments_μB": {"Mn": [3.96, -3.96]}, "list_of_orders": [{"order": "the ground state's order (spins opposed in all of the Mn–Mn pairs at 3.01 Å, all at 3.31 Å and none at 5.14 Å)", "energy_meV_per_magnetic_atom": -335}, {"order": "spins opposed in all of the Mn–Mn pairs at 3.01 Å, all at 3.31 Å and all at 5.14 Å", "energy_meV_per_magnetic_atom": -333}, {"order": "spins opposed in all of the Mn–Mn pairs at 3.01 Å, none at 3.31 Å and all at 5.14 Å", "energy_meV_per_magnetic_atom": -261}, {"order": "spins opposed in half of the Mn–Mn pairs at 3.01 Å, none at 3.31 Å and half at 5.14 Å", "energy_meV_per_magnetic_atom": -207}, {"order": "parallel spins", "energy_meV_per_magnetic_atom": 0}]}, "ground_state": {"method": "r²SCAN", "program": "dft", "energy_above_hull_meV_per_atom": 394}, "notes_on_the_results": {"notes": ["By their coarse meshes of k-points, the list's energies can be several meV off.", "Spins are opposed in all of the Mn–Mn pairs at 3.01 Å and in all at 3.31 Å.", "This is the lowest state found from 19 collinear starts. The list's distances and energies, per Mn, are from rougher runs with fewer k-points, on one structure close to the final one. With the two compared states relaxed and with the full k-points, this state lies 247 meV per Mn below parallel spins. The list leaves out further states, from −63 up.", "The ground state's bands, in r²SCAN, touch or overlap only slightly, and that functional can close a real gap."]}}